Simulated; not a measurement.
{"formula": "Dy2O3", "space_group": "Ia-3", "property": "a dopant's or impurity's charge states, levels and formation energy", "of": {"defect": "interstitial W"}, "series": ["Guests between the atoms in Dy2O3 (Ia-3)", "W between the atoms in different crystals"], "results": {"r²SCAN": {"method": {"name": "r²SCAN supercell at one k-point, searched from several starting structures in PBEsol, corrected for its size, and set against HSE06's band edges, with the energies of the states that are stable or nearly so from a larger supercell of 160 atoms", "program": "VASP 6.6.1 for the supercells and the alignment of the band edges, and our DFT code for the host's permittivities, gap in HSE06 and competing phases, with our own scripts for the search, the relaxations and the size correction", "known_error": "As it's run here, against 10 measured levels of interstitials (all in Si or Ge), this method was 0.08 eV off on average, or 7% of the gap (18% at worst), where guessing mid-gap is 27% off. Any that it didn't find in the gap (2) count as at its edge. That passed our mark. As it's run here, against 33 measured levels of 4d and 5d metals on a site (21 in Si or Ge), this method was 0.18 eV off on average, or 14% of the gap (35% at worst), and mostly too high, where guessing mid-gap is 26% off. Any that it didn't find in the gap (5) count as at its edge. That passed our mark. The tests of the method as it's run here weren't blind: the calculation, and our rules for which values count, were refined after results on those cases had been seen, though nothing was fitted to them. Formation energies were checked only for 8 interstitial 3d metals in Si, and were 0.43 eV (16%) from measured ones on average, and mostly too low.", "formation_energies": "They are VASP's, all lowered by 0.24 eV, which is our DFT code's difference from it on single points at a charge of +3, each with its own elements. That is because VASP's PAW files here are lighter. For these runs in our DFT code, VASP's structures were stretched evenly by 0.67% in length, to its own lattice for this crystal. At a charge of +6 the shifted energy still lies about 0.37 eV above our DFT code's."}, "values": {"host_band_gap_in_HSE06_eV": 5.45, "stable_charges": [6, 5, 4, 3, 2, 1, 0], "further_charges_may_be_stable": true, "transition_levels": [{"charges": "+6/+5", "above_valence_band_eV": 1.51, "below_conduction_band_eV": 3.94}, {"charges": "+5/+4", "above_valence_band_eV": 1.85, "below_conduction_band_eV": 3.6}, {"charges": "+4/+3", "above_valence_band_eV": 1.91, "below_conduction_band_eV": 3.54}, {"charges": "+3/+2", "above_valence_band_eV": 3.13, "below_conduction_band_eV": 2.32}, {"charges": "+2/+1", "above_valence_band_eV": 3.36, "below_conduction_band_eV": 2.09}, {"charges": "+1/0", "above_valence_band_eV": 4.25, "below_conduction_band_eV": 1.21}], "formation_energy_with_fermi_level_at_valence_band_top_eV": {"+6": -9.5, "+5": -7.99, "+4": -6.14, "+3": -4.22, "+2": -1.09, "+1": 2.27, "0": 6.51}, "formation_energy_with_fermi_level_in_mid_gap_eV": 3.96, "growth_for_these_energies": {"favours_the_defect": "most", "chemical_potentials_from_elements_at_0_K_eV": {"W": 0.0}, "in_equilibrium_with": ["elemental W"]}, "unpaired_electrons": {"+6": 0, "+5": 1, "+4": 2, "+3": 3, "+2": 2, "+1": 1, "0": 0}, "capture_of_a_carrier": {"charge_before": 2, "captures": "hole", "zero_phonon_line_eV": 3.13, "relaxation_energy_eV": 0.85, "mean_phonon_energy_meV": 56, "huang_rhys_factor": 15.2, "classical_barrier_to_nonradiative_capture_eV": 1.52, "emission_peak_if_radiative_eV": 2.28, "emission_width_at_300_K_eV": 0.58}}, "bader_charges": {"method": "Bader's partition of r²SCAN's density in our DFT code, on VASP's structures and spins, in units of e. They are usually much smaller than formal charges. For these runs in our DFT code, VASP's structures were stretched evenly by 0.67% in length, to its own lattice for this crystal.", "by_the_cell's_charge": {"+6": {"guest": 3.02, "nearest_neighbours": [{"element": "O", "count": 6, "mean_charge": -1.27, "in_the_perfect_crystal": -1.44}]}, "+5": {"guest": 2.66, "nearest_neighbours": [{"element": "O", "count": 6, "mean_charge": -1.32, "in_the_perfect_crystal": -1.44}]}, "+4": {"guest": 2.27, "nearest_neighbours": [{"element": "O", "count": 6, "mean_charge": -1.35, "in_the_perfect_crystal": -1.44}]}, "+3": {"guest": 1.81, "nearest_neighbours": [{"element": "O", "count": 6, "mean_charge": -1.38, "in_the_perfect_crystal": -1.44}]}, "+2": {"guest": 1.41, "nearest_neighbours": [{"element": "O", "count": 6, "mean_charge": -1.39, "in_the_perfect_crystal": -1.44}]}, "+1": {"guest": 1.03, "nearest_neighbours": [{"element": "O", "count": 6, "mean_charge": -1.4, "in_the_perfect_crystal": -1.44}]}, "0": {"guest": 0.6, "nearest_neighbours": [{"element": "Dy", "count": 5, "mean_charge": 2.03, "in_the_perfect_crystal": 2.16}, {"element": "O", "count": 6, "mean_charge": -1.4, "in_the_perfect_crystal": -1.44}]}}}, "second_code": {"method": "Our DFT code repeated the stable states in r²SCAN as single points on VASP's structures and spins, with its own PAW files and its own energies of the elements. It then searched each for a lower electronic state, with the spin free and the atoms held. The structures, the band edges, any change in a larger supercell and any hydrogen-like estimate are taken from the first calculation, so those aren't checked. For these runs in our DFT code, VASP's structures were stretched evenly by 0.67% in length, to its own lattice for this crystal.", "levels_above_valence_band": {"(+6/+5)": {"VASP_eV": 1.51, "dft_eV": 1.67, "difference_as_percent_of_the_gap": 3.0}, "(+5/+4)": {"VASP_eV": 1.85, "dft_eV": 1.97, "difference_as_percent_of_the_gap": 2.1}, "(+4/+3)": {"VASP_eV": 1.91, "dft_eV": 2.0, "difference_as_percent_of_the_gap": 1.6}, "(+3/+2)": {"VASP_eV": 3.13, "dft_eV": 3.19, "difference_as_percent_of_the_gap": 1.1}, "(+2/+1)": {"VASP_eV": 3.36, "dft_eV": 3.39, "difference_as_percent_of_the_gap": 0.5}, "(+1/0)": {"VASP_eV": 4.25, "dft_eV": 4.24, "difference_as_percent_of_the_gap": -0.1}}, "formation_energy_from_the_elements_in_mid_gap": {"VASP_eV": 4.2, "dft_eV": 3.96, "difference_as_percent": -5.7}, "search_by_charge": {"+6": "It found no state more than 0.05 eV lower.", "+5": "It found no state more than 0.05 eV lower.", "+4": "It found no state more than 0.05 eV lower.", "+3": "It found no state more than 0.05 eV lower.", "+2": "It found no state more than 0.05 eV lower.", "+1": "It found no state more than 0.05 eV lower.", "0": "It found no state more than 0.05 eV lower."}}, "g0w0": {"method": "Our DFT code ran G₀W₀ from r²SCAN, without spin–orbit coupling, on the host's own cell, with a k-mesh of 2×2×2, and on the defect's closed shells, with the supercell's 80 sites and one k-point. A closed shell's quasiparticle gives the level with the atoms held, and our own code corrects that for the cell's size, taking its charge as a point. VASP's energy of the relaxation that follows is added where an electron leaves, and subtracted where one arrives. A level that takes several electrons at once is the mean of its steps. These levels weren't converged in the cell's size or checked against measurements, and a d or f level can depend strongly on the functional from which G₀W₀ starts.", "host's_gap_eV": 5.9, "levels": {"(+6/+5)": {"r²SCAN's_level_as_percent_of_HSE06's_gap": 28, "G₀W₀'s_level_above_its_valence_band_eV": 1.62, "as_percent_of_its_gap": 27, "steps": [{"from_charge": 6, "to_charge": 5, "G₀W₀'s_level_with_the_atoms_held_eV": 2.62, "r²SCAN's_relaxation_energy_eV": 0.99, "change_in_a_larger_supercell_eV": -0.02}]}, "(+1/0)": {"r²SCAN's_level_as_percent_of_HSE06's_gap": 78, "G₀W₀'s_level_above_its_valence_band_eV": 4.39, "as_percent_of_its_gap": 74, "steps": [{"from_charge": 0, "to_charge": 1, "G₀W₀'s_level_with_the_atoms_held_eV": 3.62, "r²SCAN's_relaxation_energy_eV": 0.78, "change_in_a_larger_supercell_eV": -0.02}]}}}}, "HSE06": {"method": {"name": "HSE06 supercell at one k-point, with the atoms relaxed from where r²SCAN left them after a search in PBEsol, and corrected for its size, with r²SCAN's changes of energy in a larger supercell of 160 atoms", "program": "Our DFT code, after the semilocal runs in VASP 6.6.1, with our own scripts for the search, the relaxations and the size correction", "known_error": "As it's run here, against 9 measured levels of interstitials (all in Si or Ge), this method was 0.13 eV off on average, or 12% of the gap (28% at worst), where guessing mid-gap is 26% off. Any that it didn't find in the gap (2) count as at its edge. That missed our pass mark, since it lacked over a fifth of the levels. It gave no value for 1 more. As it's run here, against 33 measured levels of 4d and 5d metals on a site (21 in Si or Ge), this method was 0.12 eV off on average, or 10% of the gap (32% at worst), and mostly too high, where guessing mid-gap is 26% off. Any that it didn't find in the gap (6) count as at its edge. That passed our mark. The tests of the method as it's run here weren't blind: the calculation, and our rules for which values count, were refined after results on those cases had been seen, though nothing was fitted to them."}, "values": {"host_band_gap_eV": 5.46, "stable_charges": [6, 5, 4, 3, 2, 1, 0], "further_charges_may_be_stable": true, "transition_levels": [{"charges": "+6/+5", "above_valence_band_eV": 1.47, "below_conduction_band_eV": 3.99}, {"charges": "+5/+4", "above_valence_band_eV": 1.82, "below_conduction_band_eV": 3.65}, {"charges": "+4/+3", "above_valence_band_eV": 1.93, "below_conduction_band_eV": 3.54}, {"charges": "+3/+2", "above_valence_band_eV": 3.14, "below_conduction_band_eV": 2.32}, {"charges": "+2/+1", "above_valence_band_eV": 3.44, "below_conduction_band_eV": 2.02}, {"charges": "+1/0", "above_valence_band_eV": 4.3, "below_conduction_band_eV": 1.16}], "capture_of_a_carrier": {"charge_before": 2, "captures": "hole", "zero_phonon_line_eV": 3.14, "relaxation_energy_eV": 0.85, "mean_phonon_energy_meV": 58, "huang_rhys_factor": 14.7, "classical_barrier_to_nonradiative_capture_eV": 1.56, "emission_peak_if_radiative_eV": 2.3, "emission_width_at_300_K_eV": 0.58}}}, "DD-RSH-CAM": {"method": {"name": "DD-RSH-CAM supercell at one k-point, with the atoms relaxed from where r²SCAN left them after a search in PBEsol, and corrected for its size, with r²SCAN's changes of energy in a larger supercell of 160 atoms", "program": "Our DFT code, after the semilocal runs in VASP 6.6.1, with our own scripts for the search, the relaxations and the size correction", "known_error": "As it's run here, against 9 measured levels of interstitials (all in Si or Ge), this method was 0.23 eV off on average, or 20% of the gap (54% at worst), and mostly too high, where guessing mid-gap is 26% off. Any that it didn't find in the gap (2) count as at its edge. That missed our pass mark, since it lacked over a fifth of the levels. It gave no value for 1 more. As it's run here, against 31 measured levels of 4d and 5d metals on a site (21 in Si or Ge), this method was 0.17 eV off on average, or 13% of the gap (32% at worst), and mostly too high, where guessing mid-gap is 25% off. Any that it didn't find in the gap (6) count as at its edge. That passed our mark. It gave no value for 2 more. The tests of the method as it's run here weren't blind: the calculation, and our rules for which values count, were refined after results on those cases had been seen, though nothing was fitted to them."}, "values": {"host_band_gap_eV": 6.73, "stable_charges": [6, 5, 4, 3, 2, 1, 0], "further_charges_may_be_stable": true, "transition_levels": [{"charges": "+6/+5", "above_valence_band_eV": 2.26, "below_conduction_band_eV": 4.47}, {"charges": "+5/+4", "above_valence_band_eV": 2.51, "below_conduction_band_eV": 4.21}, {"charges": "+4/+3", "above_valence_band_eV": 2.71, "below_conduction_band_eV": 4.02}, {"charges": "+3/+2", "above_valence_band_eV": 4.2, "below_conduction_band_eV": 2.52}, {"charges": "+2/+1", "above_valence_band_eV": 4.48, "below_conduction_band_eV": 2.24}, {"charges": "+1/0", "above_valence_band_eV": 5.33, "below_conduction_band_eV": 1.4}], "capture_of_a_carrier": {"charge_before": 4, "captures": "electron", "zero_phonon_line_eV": 4.02, "relaxation_energy_eV": 1.26, "mean_phonon_energy_meV": 63, "huang_rhys_factor": 20.0, "classical_barrier_to_nonradiative_capture_eV": 1.51, "emission_peak_if_radiative_eV": 2.76, "emission_width_at_300_K_eV": 0.72}}}}, "agreement": "The functionals r²SCAN, HSE06 and DD-RSH-CAM agree that this defect can turn positive (a donor level), and that it is stable at a charge of +6, +5, +4, +3, +2, +1 and 0. A level counts here however deep it is, and needn't dope the crystal. Further charges may be stable in each. Of the levels that can be compared, (+6/+5) differs most: r²SCAN, HSE06 and DD-RSH-CAM put it 28%, 27% and 34% of the way up their gaps, and differ by 7% of the gap. These results aren't independent: the hybrids start from r²SCAN's structures and spins, or from each other's, and try no other charge, and r²SCAN takes HSE06's band edges.", "formation_energy_from_the_elements_in_mid_gap": {"about": "The guest comes from its element at 0 K, and any atom that it replaces returns to its own, so no compound limits their chemical potentials. The Fermi level is in the middle of HSE06's gap, and each method has its own lowest charge there. The elements have r²SCAN's structures and magnetic orders in each method, but for weak moments and moves worth under 0.05 eV, and any change that r²SCAN found in a larger supercell is added in each. Unless it's noted otherwise, the r²SCAN and rev-vdW-DF2 values are VASP's, shifted by our DFT code's difference from it on single points in r²SCAN. The HSE06 value comes from the same code and supercells as its levels, with no dispersion forces. The rev-vdW-DF2 value comes from single points in VASP on r²SCAN's structures and spins, at each charge within 0.5 eV of the lowest in r²SCAN. HSE06's and rev-vdW-DF2's formation energies haven't been checked against measurements. The shift of VASP's values is 0.24 eV downwards.", "r²SCAN": {"program": "VASP, shifted towards our DFT code", "charge": 3, "energy_eV": 3.96}, "HSE06": {"no_value": "It isn't settled in this method."}, "rev-vdW-DF2": {"program": "VASP, shifted towards our DFT code", "charge": 3, "energy_eV": 4.36}, "agreement": {"on_the_sign": "they agree", "spread_eV": 0.4, "spread_as_percent_of_the_mean_size": 10}}, "explaining_quantities": {"about": "These are for the first supercell, and the charges that came out stable, except those whose energy is only an estimate. Each functional relaxes from the last one's structure, and stops once it's predicted to gain under 8 meV more (16 in r²SCAN, after its first step), so distances may be a few hundredths of an Å off its own minimum, or still the last one's. One k-point can split bonds that should be equal, by as much as 6% for a soft centre in a narrow gap, and so a splitting of that size doesn't show a real distortion. A guest's move off its site may be false too. Orbitals are Kohn–Sham ones at the supercell's one k-point, which misses the band edges, and count from that functional's own valence-band top with no correction for the cell's charge, so they aren't transition levels. The nearest atoms needn't all be bonded.", "host_band_edges_on_r²SCAN's_structure_with_the_mean_potentials_aligned": {"r²SCAN": {"valence_band_top_eV": 0.0, "conduction_band_bottom_eV": 4.52}, "HSE06": {"valence_band_top_eV": -0.75, "conduction_band_bottom_eV": 4.7}}, "host_static_permittivity_in_r²SCAN_principal_values": [12.7, 12.7, 12.7], "r²SCAN": {"moments_and_shares": "within VASP's atomic spheres", "by_charge": {"+6": {"nearest_atoms_Å": {"O": [1.93, 1.93, 1.93, 1.96, 1.96, 1.96]}, "largest_move_of_a_host_atom_Å": 0.79, "the_cell's_moment_μB": 0, "highest_filled_orbital": {"eV": -0.24, "percent_on_the_guest": 0}, "lowest_empty_orbital": {"eV": 2.43, "percent_on_the_guest": 64}}, "+5": {"nearest_atoms_Å": {"O": [1.93, 1.96, 1.99, 2.03, 2.04, 2.1]}, "largest_move_of_a_host_atom_Å": 0.69, "the_cell's_moment_μB": 1, "moment_on_the_guest_μB": 0.73, "highest_filled_orbital": {"eV": 1.74, "percent_on_the_guest": 61}, "lowest_empty_orbital": {"eV": 2.59, "percent_on_the_guest": 65}}, "+4": {"no_atom_moved_in_this_functional": true, "nearest_atoms_Å": {"O": [2.02, 2.02, 2.06, 2.06, 2.08, 2.08]}, "largest_move_of_a_host_atom_Å": 0.41, "the_cell's_moment_μB": 2, "moment_on_the_guest_μB": 1.41, "highest_filled_orbital": {"eV": 1.74, "percent_on_the_guest": 62}, "lowest_empty_orbital": {"eV": 2.57, "percent_on_the_guest": 74}}, "+3": {"nearest_atoms_Å": {"O": [2.13, 2.13, 2.13, 2.13, 2.13, 2.13]}, "largest_move_of_a_host_atom_Å": 0.24, "the_cell's_moment_μB": 3, "moment_on_the_guest_μB": 2.2, "highest_filled_orbital": {"eV": 1.77, "percent_on_the_guest": 71}, "lowest_empty_orbital": {"eV": 3.34, "percent_on_the_guest": 59}}, "+2": {"nearest_atoms_Å": {"O": [2.17, 2.17, 2.19, 2.19, 2.2, 2.2]}, "largest_move_of_a_host_atom_Å": 0.22, "the_cell's_moment_μB": 2, "moment_on_the_guest_μB": 1.48, "highest_filled_orbital": {"eV": 2.7, "percent_on_the_guest": 61}, "lowest_empty_orbital": {"eV": 3.28, "percent_on_the_guest": 59}}, "+1": {"nearest_atoms_Å": {"O": [2.23, 2.23, 2.23, 2.23, 2.23, 2.23]}, "largest_move_of_a_host_atom_Å": 0.15, "the_cell's_moment_μB": 1, "moment_on_the_guest_μB": 0.69, "highest_filled_orbital": {"eV": 2.73, "percent_on_the_guest": 61}, "lowest_empty_orbital": {"eV": 3.98, "percent_on_the_guest": 62}}, "0": {"nearest_atoms_Å": {"O": [2.28, 2.28, 2.28, 2.28, 2.28, 2.28], "Dy": [2.77, 2.77, 2.77, 2.78, 2.78, 2.78]}, "largest_move_of_a_host_atom_Å": 0.12, "the_cell's_moment_μB": 0, "highest_filled_orbital": {"eV": 3.23, "percent_on_the_guest": 63}, "lowest_empty_orbital": {"eV": 4.81, "percent_on_the_guest": 2}}}}, "HSE06": {"moments_and_shares": "Hirshfeld's and Voronoi's, in our DFT code", "by_charge": {"+6": {"nearest_atoms_Å": {"O": [1.91, 1.91, 1.91, 1.94, 1.94, 1.95]}, "largest_move_of_a_host_atom_Å": 0.81, "the_cell's_moment_μB": 0, "highest_filled_orbital": {"eV": -0.24, "percent_on_the_guest": 0}, "lowest_empty_orbital": {"eV": 3.67, "percent_on_the_guest": 47}}, "+5": {"nearest_atoms_Å": {"O": [1.9, 1.94, 1.98, 2.02, 2.03, 2.09]}, "largest_move_of_a_host_atom_Å": 0.72, "the_cell's_moment_μB": 1, "moment_on_the_guest_μB": 0.67, "highest_filled_orbital": {"eV": 1.95, "percent_on_the_guest": 50}, "lowest_empty_orbital": {"eV": 3.86, "percent_on_the_guest": 48}}, "+4": {"nearest_atoms_Å": {"O": [2.01, 2.01, 2.02, 2.02, 2.11, 2.11]}, "largest_move_of_a_host_atom_Å": 0.4, "the_cell's_moment_μB": 2, "moment_on_the_guest_μB": 1.28, "highest_filled_orbital": {"eV": 1.83, "percent_on_the_guest": 51}, "lowest_empty_orbital": {"eV": 3.8, "percent_on_the_guest": 54}}, "+3": {"nearest_atoms_Å": {"O": [2.12, 2.12, 2.12, 2.12, 2.12, 2.12]}, "largest_move_of_a_host_atom_Å": 0.25, "the_cell's_moment_μB": 3, "moment_on_the_guest_μB": 1.98, "highest_filled_orbital": {"eV": 1.96, "percent_on_the_guest": 59}, "lowest_empty_orbital": {"eV": 4.5, "percent_on_the_guest": 42}}, "+2": {"nearest_atoms_Å": {"O": [2.16, 2.16, 2.18, 2.18, 2.19, 2.19]}, "largest_move_of_a_host_atom_Å": 0.22, "the_cell's_moment_μB": 2, "moment_on_the_guest_μB": 1.35, "highest_filled_orbital": {"eV": 3.06, "percent_on_the_guest": 52}, "lowest_empty_orbital": {"eV": 4.48, "percent_on_the_guest": 44}}, "+1": {"nearest_atoms_Å": {"O": [2.23, 2.23, 2.23, 2.23, 2.23, 2.23]}, "largest_move_of_a_host_atom_Å": 0.16, "the_cell's_moment_μB": 1, "moment_on_the_guest_μB": 0.67, "highest_filled_orbital": {"eV": 3.13, "percent_on_the_guest": 52}, "lowest_empty_orbital": {"eV": 5.2, "percent_on_the_guest": 44}}, "0": {"nearest_atoms_Å": {"O": [2.27, 2.27, 2.27, 2.27, 2.27, 2.27], "Dy": [2.77, 2.78, 2.78, 2.78, 2.78, 2.78]}, "largest_move_of_a_host_atom_Å": 0.12, "the_cell's_moment_μB": 0, "highest_filled_orbital": {"eV": 3.74, "percent_on_the_guest": 52}, "lowest_empty_orbital": {"eV": 5.77, "percent_on_the_guest": 1}}}}, "DD-RSH-CAM": {"moments_and_shares": "Hirshfeld's and Voronoi's, in our DFT code", "by_charge": {"+6": {"nearest_atoms_Å": {"O": [1.9, 1.9, 1.9, 1.93, 1.93, 1.93]}, "largest_move_of_a_host_atom_Å": 0.82, "the_cell's_moment_μB": 0, "highest_filled_orbital": {"eV": -0.24, "percent_on_the_guest": 0}, "lowest_empty_orbital": {"eV": 5.09, "percent_on_the_guest": 46}}, "+5": {"nearest_atoms_Å": {"O": [1.88, 1.91, 1.98, 2.02, 2.03, 2.1]}, "largest_move_of_a_host_atom_Å": 0.72, "the_cell's_moment_μB": 1, "moment_on_the_guest_μB": 0.71, "highest_filled_orbital": {"eV": 1.88, "percent_on_the_guest": 52}, "lowest_empty_orbital": {"eV": 5.3, "percent_on_the_guest": 46}}, "+4": {"nearest_atoms_Å": {"O": [1.99, 1.99, 2.03, 2.03, 2.07, 2.07]}, "largest_move_of_a_host_atom_Å": 0.43, "the_cell's_moment_μB": 2, "moment_on_the_guest_μB": 1.31, "highest_filled_orbital": {"eV": 2.08, "percent_on_the_guest": 50}, "lowest_empty_orbital": {"eV": 5.3, "percent_on_the_guest": 56}}, "+3": {"nearest_atoms_Å": {"O": [2.11, 2.11, 2.11, 2.11, 2.11, 2.11]}, "largest_move_of_a_host_atom_Å": 0.26, "the_cell's_moment_μB": 3, "moment_on_the_guest_μB": 2.05, "highest_filled_orbital": {"eV": 2.09, "percent_on_the_guest": 60}, "lowest_empty_orbital": {"eV": 6.09, "percent_on_the_guest": 38}}, "+2": {"nearest_atoms_Å": {"O": [2.15, 2.15, 2.18, 2.18, 2.18, 2.18]}, "largest_move_of_a_host_atom_Å": 0.22, "the_cell's_moment_μB": 2, "moment_on_the_guest_μB": 1.4, "highest_filled_orbital": {"eV": 3.52, "percent_on_the_guest": 53}, "lowest_empty_orbital": {"eV": 6.06, "percent_on_the_guest": 41}}, "+1": {"nearest_atoms_Å": {"O": [2.22, 2.22, 2.22, 2.22, 2.22, 2.22]}, "largest_move_of_a_host_atom_Å": 0.15, "the_cell's_moment_μB": 1, "moment_on_the_guest_μB": 0.69, "highest_filled_orbital": {"eV": 3.52, "percent_on_the_guest": 54}, "lowest_empty_orbital": {"eV": 6.66, "percent_on_the_guest": 40}}, "0": {"nearest_atoms_Å": {"O": [2.27, 2.27, 2.27, 2.27, 2.27, 2.27], "Dy": [2.77, 2.77, 2.77, 2.78, 2.78, 2.78]}, "largest_move_of_a_host_atom_Å": 0.12, "the_cell's_moment_μB": 0, "highest_filled_orbital": {"eV": 4.23, "percent_on_the_guest": 53}, "lowest_empty_orbital": {"eV": 7.08, "percent_on_the_guest": 1}}}}}, "structure": {"host": {"relaxed_in": "r²SCAN", "relaxed_by": "VASP 6.6.1", "cell": {"a": 10.599}, "sites": [["Dy", "8a", 0, 0, 0], ["Dy", "24d", 0.2823, 0, 0.25], ["O", "48e", 0.0986, 0.1412, 0.6295]], "starting_structure": "a calculated one from the Materials Project"}, "defect_in_r²SCAN": {"supercell_vectors_Å": [[0.0, 0.0, -10.599], [0.0, 10.599, 0.0], [10.599, 0.0, 0.0]], "the_16_nearest_atoms_from_the_guest_by_charge_Å": {"+6": [["O", -1.93, 0.05, 0.03], ["O", 0.05, 0.02, -1.93], ["O", 0.03, -1.93, 0.06], ["O", -0.12, 1.95, 0.11], ["O", 0.11, -0.11, 1.95], ["O", 1.96, 0.1, -0.12], ["Dy", 1.63, 1.94, -1.46], ["Dy", -1.47, 1.63, 1.94], ["Dy", 1.94, -1.47, 1.64], ["Dy", -1.7, -1.7, -1.69], ["O", -0.15, -2.8, -2.7], ["O", -2.71, -0.15, -2.8], ["O", -2.8, -2.71, -0.14], ["O", 2.65, 2.98, 0.16], ["O", 0.16, 2.65, 2.98], ["O", 2.98, 0.16, 2.66]], "+5": [["O", -0.13, 0.06, -1.92], ["O", -0.14, -0.1, 1.95], ["O", 1.99, 0.1, 0.08], ["O", -0.09, -2.02, 0.13], ["O", 0.15, 2.04, 0.09], ["O", -2.09, 0.08, -0.15], ["Dy", 1.64, -1.67, -1.58], ["Dy", -1.66, 1.94, -1.39], ["Dy", 1.44, 1.62, 1.94], ["Dy", -1.96, -1.45, 1.59], ["O", 2.66, -0.17, -2.77], ["O", 0.14, -2.8, -2.66], ["O", 2.8, -2.72, -0.1], ["O", -0.18, 2.65, 3.02], ["O", -0.19, 2.97, -2.7], ["Dy", 1.27, 1.44, -3.55]], "+4": [["O", 0.82, 1.22, -1.38], ["O", -0.82, -1.22, 1.38], ["O", -1.39, -0.9, -1.23], ["O", 1.39, 0.91, 1.23], ["O", -1.24, 1.39, 0.93], ["O", 1.24, -1.39, -0.93], ["Dy", -0.27, -2.92, -0.03], ["Dy", 0.27, 2.92, 0.03], ["Dy", 2.92, -0.01, -0.27], ["Dy", -2.92, 0.01, 0.27], ["Dy", -0.01, 0.31, 2.92], ["Dy", 0.01, -0.31, -2.92], ["O", -1.15, 1.3, -3.76], ["O", 1.15, -1.3, 3.76], ["O", -1.31, 3.76, -1.14], ["O", 1.31, -3.76, 1.14]], "+3": [["O", -1.41, -1.01, -1.23], ["O", 1.41, 1.01, 1.23], ["O", -1.23, 1.41, 1.02], ["O", 1.01, 1.23, -1.42], ["O", -1.01, -1.23, 1.42], ["O", 1.23, -1.41, -1.02], ["Dy", -0.31, -2.88, -0.02], ["Dy", 2.88, 0.02, -0.31], ["Dy", -2.88, -0.02, 0.31], ["Dy", 0.31, 2.88, 0.02], ["Dy", -0.02, 0.31, 2.89], ["Dy", 0.02, -0.31, -2.89], ["O", 3.74, -1.15, 1.31], ["O", -3.74, 1.15, -1.31], ["O", 1.3, -3.74, 1.15], ["O", -1.3, 3.74, -1.15]], "+2": [["O", -1.25, 1.44, 1.04], ["O", 1.25, -1.44, -1.04], ["O", -1.46, -1.08, -1.22], ["O", 1.46, 1.08, 1.22], ["O", 1.09, 1.25, -1.44], ["O", -1.09, -1.25, 1.44], ["Dy", -0.01, 0.3, 2.8], ["Dy", 0.01, -0.3, -2.8], ["Dy", 0.33, 2.85, 0.01], ["Dy", -0.33, -2.85, -0.01], ["Dy", 2.87, 0.03, -0.31], ["Dy", -2.87, -0.03, 0.31], ["O", -1.15, 1.3, -3.73], ["O", 1.15, -1.3, 3.73], ["O", -3.73, 1.15, -1.31], ["O", 3.73, -1.15, 1.31]], "+1": [["O", 1.48, 1.11, 1.25], ["O", -1.25, 1.48, 1.11], ["O", 1.25, -1.48, -1.11], ["O", 1.11, 1.25, -1.48], ["O", -1.11, -1.25, 1.48], ["O", -1.48, -1.11, -1.25], ["Dy", 0.32, 2.8, 0.01], ["Dy", -0.32, -2.8, -0.01], ["Dy", -0.01, 0.31, 2.8], ["Dy", 0.01, -0.31, -2.8], ["Dy", 2.8, 0.01, -0.32], ["Dy", -2.8, -0.01, 0.32], ["O", -1.3, 3.72, -1.16], ["O", 1.3, -3.73, 1.16], ["O", -3.73, 1.16, -1.3], ["O", 3.73, -1.16, 1.3]], "0": [["O", -1.5, -1.18, -1.24], ["O", 1.25, -1.5, -1.17], ["O", 1.18, 1.25, -1.49], ["O", -1.24, 1.5, 1.18], ["O", -1.17, -1.24, 1.51], ["O", 1.5, 1.18, 1.25], ["Dy", -0.01, -0.3, -2.75], ["Dy", -2.76, 0.01, 0.31], ["Dy", -0.3, -2.76, 0.02], ["Dy", 0.3, 2.76, -0.01], ["Dy", 2.76, -0.02, -0.29], ["Dy", 0.02, 0.3, 2.77], ["O", -1.16, 1.31, -3.74], ["O", -3.74, 1.16, -1.3], ["O", -1.31, 3.74, -1.16], ["O", 1.31, -3.74, 1.17]]}}}, "notes": {"on all the methods": ["Charges from +6 to 0 were calculated, in a supercell of 80 atoms whose images lie 10.6 Å apart. There, at one mean-value k-point, away from Γ, VASP relaxed 116 defect structures with PBEsol, and then, with r²SCAN, the best at each charge that the defect held. A relaxation stops, often at its first step in the second functional, once it is predicted to gain under 4 meV more in the first or 8 meV in the second (16 after its first step), and that gain is counted. One that runs out of steps may have up to 50 meV left. The size correction (after Kumagai and Oba) uses a static permittivity of 12.7. Of the structures in PBEsol, 84 began from random places, at charges of +6, +5, +4, +3, +2, +1 and 0. Where PBEsol left other forms near the best there, the lowest few were relaxed in r²SCAN too. That stage found no clearly lower state that is counted. Since the first supercell's size can decide between close structures, three more of them, at charges of +6 and +5, were relaxed in r²SCAN in a larger one too. So were two that came of relaxing a winner's structure at a nearby charge in the first supercell, at charges of +4 and +3. For the charge +6 such a structure lies 0.61 eV (11% of HSE06's gap) below the earlier choice there, and 0.07 eV below it in the first supercell. It takes that one's place in both cells. For the charge +5 such a structure lies 0.23 eV (4% of HSE06's gap) below the earlier choice there, and 0.21 eV above it in the first supercell. It takes that one's place in both cells. A structure that was replaced didn't go on to the hybrids, in which it could be the lower.", "Only its likeliest places and some random ones were calculated, so a lower one may have been missed.", "A guest that takes a host atom's site, and leaves that atom between the others, can count as this defect too, but the search often misses such forms. The values aren't compared with those of the two as separate defects, which may cost less.", "Only the nearest neighbours are listed, so longer bonds may be left out.", "Every value leaves out spin–orbit coupling, which in r²SCAN narrows the host's gap by 0.02 eV (0%). It is strong in the 5d shell of W, so any level or spin that involves that shell is less sure.", "The host was relaxed with its symmetry kept. On a coarser k-mesh that both codes took, VASP's gap with the supercell's PAW files differs from our DFT code's in HSE06 by +0.041 eV (+0.7%), and in DD-RSH-CAM by +0.044 eV (+0.7%). The conduction-band bottom is set by our DFT code's gap, so depths below it from VASP's cells would change by as much against VASP's own.", "DD-RSH-CAM's share of exact exchange comes from the electronic permittivity in r²SCAN, and wasn't made self-consistent. Fitted to the screening in the random-phase approximation on r²SCAN's bands, its inverse range is 1.41 Å⁻¹.", "The search can still miss a lower structure. In 91 settled defects of a random sample, twelve further random starting structures at each charge that they held lowered the least energy at some Fermi level by over 0.1 eV in 11, in r²SCAN's first supercell. The median of those falls was 0.4 eV (17% of the gap), and the largest 1.9 eV. Counting unstable charges too, 27 of 424 states fell by over 0.1 eV. This record's values include no such further random structures.", "Our DFT code ran the hybrids, and any G₀W₀, on VASP's lattice, where its own r²SCAN has this crystal under a pressure of 3.3 GPa. ", "To scale any error here, 0.1 eV is 1.8% of this crystal's gap in HSE06. The tests and other runs of ours that the methods' notes cite mostly used earlier builds of the programs."], "on r²SCAN": ["Aligned by the mean electrostatic potential, HSE06's valence-band top lies 0.75 eV below r²SCAN's, and its conduction-band bottom 0.18 eV above r²SCAN's, whose gap is 4.52 eV with the supercell's settings. The 4f electrons of Dy are held in the core, so any band edge, level or trapping that they would bring is left out. Unless it is said below, a deep level stays put while those edges move, so its depth changes by that edge's shift.", "With r²SCAN, VASP also relaxed the states that are stable or nearly so in a larger supercell, of 160 atoms whose images lie 15.0 Å apart, and corrected them likewise. That changed their energies by −0.15 eV at +6, −0.17 eV at +5, +0.12 eV at +4, +0.06 eV at +3, 0.00 eV at +2, −0.02 eV at +1 and −0.04 eV at 0. The results include those changes, while the structures and the relaxation that follows a capture are the first cell's. Any other charge takes the change of the nearest one that was repeated, or of that one's earlier structure where the larger cell chose another. Counting from the valence-band top, and with the structures that the larger cell chose, the first cell alone gave (+6/+5) at 1.53 eV; (+5/+4) at 1.56 eV; (+4/+3) at 1.98 eV; (+3/+2) at 3.18 eV; (+2/+1) at 3.39 eV; (+1/0) at 4.26 eV. A still larger cell might move (+5/+4) by up to as much again, either way.", "At a charge of +4, with two unpaired electrons and 76% of the atoms' spin on one W, it has 6 O at 2.02 to 2.08 Å. At a charge of +3, with three unpaired electrons and 78% of the atoms' spin on one W, it has 6 O at 2.13 Å. At a charge of +5, with one unpaired electron and 76% of the atoms' spin on one W, it has 6 O at 1.93 to 2.10 Å. At a charge of +2, with two unpaired electrons and 78% of the atoms' spin on one W, it has 6 O at 2.17 to 2.20 Å. At a charge of +6, it has 6 O at 1.93 to 1.96 Å, and one Dy atom has moved 0.8 Å away from it.", "At a charge of +2 the defect can capture a hole from the valence-band top, which frees 3.13 eV. The atoms then move, by 2.1 amu^½ Å in mass-weighted distance, and give 0.85 eV to phonons, so the emission peaks at 2.28 eV. Of that relaxation, 0.34 eV is the correction for the cell's size, mostly for the ions' polarisation beyond it. The motion and its forces are only those within the cell. By the forces that set off that motion, the phonons' mean energy is 56 meV, and so the Huang–Rhys factor is 15. That makes the band 0.51 eV wide at half its height in the cold, and 0.58 eV at 300 K. The two states' parabolas cross 1.5 eV up, which is the classical barrier to capture without light. Any error in HSE06's gap passes into these energies. Stiff modes rule the phonons' mean energy, so the Huang–Rhys factor is a lower bound. This isn't the light of a transition within W's own d or f shells, which wasn't calculated. The hole is taken from its band's edge, though by this method it first traps itself in this crystal, by 0.48 eV, which would lower the zero-phonon line by as much. In our tests of an earlier version of this method in GaN, emission peaks were 0.15 to 0.9 eV too low, or 4 to 26% of its gap.", "Where W has a partly filled d or f shell, its levels are less sure, since r²SCAN misplaces such a shell. No run was made at a negative charge, since the search stops where PBEsol shows no level of the defect's own for more electrons, so such a state isn't ruled out. At a charge of +6 the correction for the cell's size is 5.6 eV. It takes the charge as a point, and hasn't been tested here at so high a charge, so what rests on that state is less sure than usual.", "With the Fermi level less than 1.60 eV above the valence-band top its energy is below zero, so it would form until it had pushed the Fermi level back.", "The size correction reaches 5.6 eV in the first supercell, so the energy at a charge of +6, +5, +4 and +3 is less sure. The charges +4 and +2 are stable by 0.12 eV at most, which is within this method's error, so they may not all be stable. Its structure at a charge of +1 and 0 isn't described here, and may differ by bonds that are broken or made. HSE06 often makes so wide a gap too narrow, by a few tenths of an eV or, in the widest, by over 2 eV, so levels may lie further from one edge or both than is given, and one just inside the true gap may be missed. The edges' error also passes into the formation energies of charged states, and of those with a shallow or localised carrier.", "The chemical potentials rest on energies at 0 K in r²SCAN, by our DFT code, of the elements, the host and any competing phases, each relaxed within its symmetry and searched for lower magnetic states in small cells. Those phases were picked from lists of known and predicted crystals by earlier calculations and learned potentials' estimates, so one may have been missed. Unmeasured cells that seem to be only the host with a little of the guest weren't counted.", "In our DFT code's runs too the 4f electrons of Dy were held in the core, which can put a potential that is counted from the metal some tenths of an eV off."], "on HSE06": ["Our DFT code then relaxed the perfect cell and seven of the defect's structures in HSE06, on the same lattice. The perfect cell's atoms hardly moved. The valence-band top and the gap of 5.46 eV are HSE06's by our DFT code for the crystal's own cell, whose atoms were relaxed likewise, but on a k-mesh and with its symmetry kept. That widened the gap by 0.01 eV. The 4f electrons of Dy are held in the core, so any band edge, level or trapping that they would bring is left out.", "At each structure's end our DFT code searched for a lower electronic state, with the net spin free. The atoms were held in that search, so it can miss a state that is lower only once they have moved. For the states that count it found none more than 0.03 eV lower.", "With r²SCAN, VASP also relaxed the states that are stable or nearly so in a larger supercell, of 160 atoms whose images lie 15.0 Å apart, and corrected them likewise. That changed their energies by −0.15 eV at +6, −0.17 eV at +5, +0.12 eV at +4, +0.06 eV at +3, 0.00 eV at +2, −0.02 eV at +1 and −0.04 eV at 0. HSE06 wasn't run in that cell, and its energies at those charges are given the same changes. A still larger cell might move a level by up to as much again, either way. Any other charge takes the change of the nearest one that was repeated, or of that one's earlier structure where the larger cell chose another.", "As the Fermi level rises through the gap, the defect's charge goes from +6 to +5, then +4, then +3, then +2, then +1, then 0. (+6/+5) lies 1.47 eV above the valence-band top and 3.99 eV below the conduction-band bottom. (+5/+4) lies 1.82 eV above the valence-band top and 3.65 eV below the conduction-band bottom. (+4/+3) lies 1.93 eV above the valence-band top and 3.54 eV below the conduction-band bottom. (+3/+2) lies 3.14 eV above the valence-band top and 2.32 eV below the conduction-band bottom. (+2/+1) lies 3.44 eV above the valence-band top and 2.02 eV below the conduction-band bottom. (+1/0) lies 4.30 eV above the valence-band top and 1.16 eV below the conduction-band bottom. No negative state was found to be stable in the gap.", "Counting from the valence-band top, the study from r²SCAN's energies, in HSE06's gap of 5.45 eV on r²SCAN's structure, has (+6/+5) at 1.51 eV; (+5/+4) at 1.85 eV; (+4/+3) at 1.91 eV; (+3/+2) at 3.13 eV; (+2/+1) at 3.36 eV; (+1/0) at 4.25 eV.", "At a charge of +4, with two unpaired electrons and 64% of the atoms' spin on one W, it has 6 O at 2.01 to 2.11 Å. At a charge of +5, with one unpaired electron and 66% of the atoms' spin on one W, it has 6 O at 1.90 to 2.09 Å, and one Dy atom has moved 0.7 Å away from it. At a charge of +3, with three unpaired electrons and 66% of the atoms' spin on one W, it has 6 O at 2.12 Å. At a charge of +6, it has 6 O at 1.91 to 1.95 Å, and one Dy atom has moved 0.8 Å away from it. At a charge of +2, with two unpaired electrons and 67% of the atoms' spin on one W, it has 6 O at 2.16 to 2.19 Å.", "The defect's own relaxation in HSE06 gained 0.04 eV at +6, 0.04 eV at +5, 0.05 eV at +4, 0.02 eV at +3, 0.01 eV at +2, 0.01 eV at +1 and 0.01 eV at 0.", "At a charge of +2 the defect can capture a hole from the valence-band top, which frees 3.14 eV. The atoms then move, by 2.1 amu^½ Å in mass-weighted distance, and give 0.85 eV to phonons, so the emission peaks at 2.30 eV. Of that relaxation, 0.34 eV is the correction for the cell's size, mostly for the ions' polarisation beyond it. The motion and its forces are only those within the cell. By the forces that set off that motion, the phonons' mean energy is 58 meV, and so the Huang–Rhys factor is 15. That makes the band 0.52 eV wide at half its height in the cold, and 0.58 eV at 300 K. The two states' parabolas cross 1.6 eV up, which is the classical barrier to capture without light. Any error in HSE06's gap passes into these energies. Stiff modes rule the phonons' mean energy, so the Huang–Rhys factor is a lower bound. This isn't the light of a transition within W's own d or f shells, which wasn't calculated. This hybrid's light, as it's calculated here, wasn't checked against measurement.", "Where W has a partly filled d or f shell, its levels are less sure, since its starting structures and spins come from semilocal functionals, and a hybrid too can misplace such a shell. No run was made at a negative charge, since the search stops where PBEsol shows no level of the defect's own for more electrons, so such a state isn't ruled out. At a charge of +6 the correction for the cell's size is 4.8 eV. It takes the charge as a point, and hasn't been tested here at so high a charge, so what rests on that state is less sure than usual.", "The charge +4 is stable by only 0.05 eV, which is within this method's error, so it may not be stable at all. HSE06 often makes so wide a gap too narrow, by a few tenths of an eV or, in the widest, by over 2 eV, so levels may lie further from one edge or both than is given, and one just inside the true gap may be missed."], "on DD-RSH-CAM": ["Our DFT code then relaxed the perfect cell and seven of the defect's structures in DD-RSH-CAM, on the same lattice. The perfect cell's atoms hardly moved. The valence-band top and the gap of 6.73 eV are DD-RSH-CAM's by our DFT code for the crystal's own cell, whose atoms were relaxed likewise, but on a k-mesh and with its symmetry kept. That narrowed the gap by 0.01 eV. The 4f electrons of Dy are held in the core, so any band edge, level or trapping that they would bring is left out. DD-RSH-CAM's share of exact exchange falls from 100% at short range to 25% at long range, which is the inverse of the crystal's electronic permittivity, and is half way between at 0.3 Å.", "At each structure's end our DFT code searched for a lower electronic state, with the net spin free. The atoms were held in that search, so it can miss a state that is lower only once they have moved. For the states that count it found none more than 0.03 eV lower.", "With r²SCAN, VASP also relaxed the states that are stable or nearly so in a larger supercell, of 160 atoms whose images lie 15.0 Å apart, and corrected them likewise. That changed their energies by −0.15 eV at +6, −0.17 eV at +5, +0.12 eV at +4, +0.06 eV at +3, 0.00 eV at +2, −0.02 eV at +1 and −0.04 eV at 0. DD-RSH-CAM wasn't run in that cell, and its energies at those charges are given the same changes. A still larger cell might move a level by up to as much again, either way. Any other charge takes the change of the nearest one that was repeated, or of that one's earlier structure where the larger cell chose another.", "As the Fermi level rises through the gap, the defect's charge goes from +6 to +5, then +4, then +3, then +2, then +1, then 0. (+6/+5) lies 2.26 eV above the valence-band top and 4.47 eV below the conduction-band bottom. (+5/+4) lies 2.51 eV above the valence-band top and 4.21 eV below the conduction-band bottom. (+4/+3) lies 2.71 eV above the valence-band top and 4.02 eV below the conduction-band bottom. (+3/+2) lies 4.20 eV above the valence-band top and 2.52 eV below the conduction-band bottom. (+2/+1) lies 4.48 eV above the valence-band top and 2.24 eV below the conduction-band bottom. (+1/0) lies 5.33 eV above the valence-band top and 1.40 eV below the conduction-band bottom. No negative state was found to be stable in the gap.", "Counting from the valence-band top, the study from r²SCAN's energies, in HSE06's gap of 5.5 eV, has (+6/+5) at 1.51 eV; (+5/+4) at 1.85 eV; (+4/+3) at 1.91 eV; (+3/+2) at 3.13 eV; (+2/+1) at 3.36 eV; (+1/0) at 4.25 eV. That puts (+6/+5) 3.94 eV, (+5/+4) 3.60 eV, (+4/+3) 3.54 eV, (+3/+2) 2.32 eV, (+2/+1) 2.09 eV and (+1/0) 1.21 eV below HSE06's conduction-band bottom.", "At a charge of +4, with two unpaired electrons and 66% of the atoms' spin on one W, it has 6 O at 1.99 to 2.07 Å. At a charge of +5, with one unpaired electron and 67% of the atoms' spin on one W, it has 6 O at 1.88 to 2.10 Å, and one Dy atom has moved 0.7 Å away from it. At a charge of +3, with three unpaired electrons and 68% of the atoms' spin on one W, it has 6 O at 2.11 Å. At a charge of +6, it has 6 O at 1.90 to 1.93 Å, and one Dy atom has moved 0.8 Å away from it. At a charge of +2, with two unpaired electrons and 70% of the atoms' spin on one W, it has 6 O at 2.15 to 2.18 Å.", "The defect's own relaxation in DD-RSH-CAM gained 0.12 eV at +6, 0.10 eV at +5, 0.05 eV at +4, 0.03 eV at +3, 0.02 eV at +2, 0.01 eV at +1 and 0.01 eV at 0.", "At a charge of +4 the defect can capture an electron from the conduction-band bottom, which frees 4.02 eV. The atoms then move, by 2.6 amu^½ Å in mass-weighted distance, and give 1.26 eV to phonons, so the emission peaks at 2.76 eV. Of that relaxation, 0.32 eV is the correction for the cell's size, mostly for the ions' polarisation beyond it. The motion and its forces are only those within the cell. By the forces that set off that motion, the phonons' mean energy is 63 meV, and so the Huang–Rhys factor is 20. That makes the band 0.66 eV wide at half its height in the cold, and 0.72 eV at 300 K. The two states' parabolas cross 1.5 eV up, which is the classical barrier to capture without light. Any error in DD-RSH-CAM's gap passes into these energies. Stiff modes rule the phonons' mean energy, so the Huang–Rhys factor is a lower bound. This isn't the light of a transition within W's own d or f shells, which wasn't calculated. This hybrid's light, as it's calculated here, wasn't checked against measurement.", "Where W has a partly filled d or f shell, its levels are less sure, since its starting structures and spins come from semilocal functionals, and a hybrid too can misplace such a shell. No run was made at a negative charge, since the search stops where PBEsol shows no level of the defect's own for more electrons, so such a state isn't ruled out. At a charge of +6 the correction for the cell's size is 4.9 eV. It takes the charge as a point, and hasn't been tested here at so high a charge, so what rests on that state is less sure than usual.", "The charge +4 is stable by only 0.10 eV, which is within this method's error, so it may not be stable at all. In our tests on oxides of Zn, Cd or main-group metals, DD-RSH-CAM's gap was usually wider than the measured one, in nine of them by 0.7 eV on average. So this gap may be too wide, and levels may lie nearer one edge or both than is given."]}, "run_times": ["HSE06 single point, with a search for lower states, in our DFT code, 2 runs (80 to 81 atoms): 390 to 1,326 s each on 8 vCPUs (AMD EPYC, Intel Xeon).", "HSE06 relaxation, with a search for lower states, in our DFT code, 8 runs (80 to 81 atoms): 262 to 5,839 s each on 8 vCPUs (AMD EPYC, Intel Xeon).", "HSE06 band edges of the host in our DFT code (40 atoms): 62 s on 16 vCPUs (AMD EPYC).", "HSE06 relaxation of the host's own cell in our DFT code (40 atoms): 125 s on 8 vCPUs (AMD EPYC).", "HSE06 band edges of the host in our DFT code (40 atoms): 200 s on 8 vCPUs (Intel Xeon).", "DD-RSH-CAM single point, with a search for lower states, in our DFT code, 2 runs (80 to 81 atoms): 574 to 649 s each on 8 vCPUs (AMD EPYC).", "DD-RSH-CAM relaxation, with a search for lower states, in our DFT code, 8 runs (80 to 81 atoms): 232 to 6,836 s each on 8 vCPUs (AMD EPYC, Intel Xeon).", "DD-RSH-CAM band edges of the host in our DFT code (40 atoms): 78 s on 16 vCPUs (AMD EPYC).", "DD-RSH-CAM relaxation of the host's own cell in our DFT code (40 atoms): 244 s on 8 vCPUs (AMD EPYC).", "DD-RSH-CAM band edges of the host in our DFT code (40 atoms): 572 s on 8 vCPUs (Intel Xeon).", "HSE06 single point of a reference in our DFT code (1 atoms): 19 s on 8 vCPUs (AMD EPYC).", "r²SCAN single point, with a search for lower states, in our DFT code, 8 runs (80 to 81 atoms): 59 to 604 s each on 8 vCPUs (AMD EPYC, Intel Xeon).", "r²SCAN single point of a reference in our DFT code (1 atoms): 4 s on 8 vCPUs (AMD EPYC).", "G₀W₀ of the host in our DFT code (40 atoms): 27 s on 16 vCPUs (Intel Xeon).", "G₀W₀ of a doped supercell in our DFT code, 2 runs (81 atoms): 86 to 101 s each on 16 vCPUs (Intel Xeon)."]}